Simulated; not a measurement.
{"formula": "Ta2Ni3Ir3", "space_group": "Pmmm", "property": "relaxed structure and formation energy", "method": {"name": "r²SCAN", "program": "dft", "known_error": "On alloys and other crystals with few anions or none in our tests, it missed measured formation enthalpies by 0.05 eV per atom and volumes by 1.5% on average. Its competing phases and elements may have used any of our builds. Put on one zero, their energies agreed within 0.13 meV per atom in nine of ten, but about one magnetic run in fifty ended in another state."}, "notes": ["A learned potential took the relaxation's first steps, and DFT finished it. No distortion of lower symmetry was looked for, except any that an order of spins or orbitals brings, so the crystal may be unstable against one.", "The values with spin–orbit coupling rest on a further run, with no atom moved. All the others leave it out.", "The hull is built from a list of measured and predicted phases of these elements, in the same method. Most of those were relaxed by a learned potential and then loosely by DFT, which in a few left the potential's cell as it was.", "In our tests the cohesive energies of 22 transition metals missed by 0.4 eV per atom on average, and a compound carries its elements' errors in proportion.", "The states at the Fermi level are averaged over about 0.1 eV.", "A label such as Ni1 counts that element's sites, in the structure's order.", "The formation energy is relative to bcc Ta, ferromagnetic fcc Ni and fcc Ir.", "Our list of phases has no other structure of this formula, so none was compared."], "structure": {"cell": {"a": 3.711, "b": 3.823, "c": 7.635}, "sites": [["Ta", "2q", 0, 0, 0.2451], ["Ni", "1b", 0.5, 0, 0], ["Ni", "1e", 0, 0.5, 0], ["Ni", "1g", 0, 0.5, 0.5], ["Ir", "1d", 0.5, 0, 0.5], ["Ir", "2t", 0.5, 0.5, 0.2416]], "relaxed_in": "r²SCAN", "before_relaxation": {"source": "a calculated one from the Alexandria database", "space_group": "Pmmm", "cell": {"a": 3.745, "b": 3.86, "c": 7.695}, "sites": [["Ta", "2q", 0, 0, 0.2455], ["Ni", "1b", 0.5, 0, 0], ["Ni", "1e", 0, 0.5, 0], ["Ni", "1g", 0, 0.5, 0.5], ["Ir", "1d", 0.5, 0, 0.5], ["Ir", "2t", 0.5, 0.5, 0.2418]]}}, "values": {"formation_energy_eV_per_atom": -0.527, "energy_above_hull_meV_per_atom": 33, "cohesive_energy_eV_per_atom": 6.93, "band_gap_eV": 0.0, "states_at_fermi_level_per_eV_per_atom": 0.4, "unenhanced_sommerfeld_coefficient_mJ_per_K2_per_mol_of_atoms": 0.94, "density_g_per_cm3": 17.09, "volume_Å3_per_atom": 13.54, "magnetic_order": "none", "formation_energy_with_spin_orbit_eV_per_atom": -0.53, "band_gap_with_spin_orbit_eV": 0.0, "states_at_fermi_level_with_spin_orbit_per_eV_per_atom": 0.41, "dimensions_of_bonding": 3, "is_polar": false, "nearest_neighbours_Å": {"Ni–Ir": 2.62, "Ta–Ni": 2.64}, "neighbours": {"Ta": "6 Ni (2 at 2.64, 2 at 2.68 and 2 at 2.73 Å) and 6 Ir (4 at 2.66 and 2 at 2.69 Å) [cuboctahedron]", "Ni1": "4 Ta at 2.64 Å, 4 Ir at 2.66 Å and 4 Ni at 2.66 Å [cuboctahedron]", "Ni2": "4 Ir at 2.62 Å, 4 Ni at 2.66 Å and 4 Ta at 2.68 Å [cuboctahedron]", "Ni3": "8 Ir (4 at 2.66 and 4 at 2.71 Å) and 4 Ta at 2.73 Å [cuboctahedron]", "Ir1": "4 Ni at 2.66 Å, 4 Ta at 2.69 Å and 4 Ir at 2.75 Å [cuboctahedron]", "Ir2": "6 Ni (2 at 2.62, 2 at 2.66 and 2 at 2.71 Å), 4 Ta at 2.66 Å and 2 Ir at 2.75 Å [cuboctahedron]"}, "shortest_distances_of_other_pairs_Å": {"Ta–Ta": 3.71}, "lowest_mixture_of_other_formulas": [{"formula": "TaNi2Ir", "space_group": "Cmcm", "share_of_atoms": 0.75, "formation_energy_eV_per_atom": -0.496, "structure_is_from": "OQMD"}, {"formula": "TaIr3", "space_group": "Pm-3m", "share_of_atoms": 0.25, "formation_energy_eV_per_atom": -0.751, "structure_is_from": "the Materials Project"}], "energy_above_that_mixture_meV_per_atom": 33}, "notes_on_the_results": {"notes": ["No lower state came from starting with parallel or opposed spins."]}, "run_times": {"relaxation_and_ground_state": ["The learned potential PET-OMat, first guess at the structure, which DFT may not use (8 atoms): 7 s on 4 vCPUs (AMD EPYC).", "r²SCAN single point, 10 runs (8 atoms): from 9 s (294 k-points, light settings) to 18 s (294 k-points, spin-polarised, light settings) on 4 vCPUs (AMD EPYC), summing to 2.2 min.", "r²SCAN single point, 4 runs (16 atoms, spin-polarised, light settings): from 10 s to 14 s (both of those: 160 k-points) on 16 vCPUs (AMD EPYC), summing to 51 s.", "r²SCAN relaxation, 2 runs (8 atoms): 10 s (360 k-points, 6 steps) and 12 s (800 k-points, 3 steps) on 16 vCPUs (AMD EPYC).", "r²SCAN single point with band energies (8 atoms, 432 k-points, bands at 342 k-points): 11 s on 16 vCPUs (AMD EPYC).", "r²SCAN single point with density of states (8 atoms, 160 k-points, 1,280-point k-mesh for the density of states): 20 s on 4 vCPUs (AMD EPYC).", "r²SCAN+SOC single point with density of states (8 atoms, 160 k-points, 1,280-point k-mesh for the density of states): 40 s on 16 vCPUs (AMD EPYC).", "Together these used 44 vCPU-minutes."]}}